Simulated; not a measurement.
{"guest": "Ge", "face": "Ir(111)", "about": "Ge in place of Ir, from the face inwards. That bears on whether it gathers at the face of a growing film of Ir, or is buried in it. The face was cut from the crystal with a = 3.86 Å.", "method": "Plane-wave PAW DFT in VASP 6.6.1, with its usual datasets at 450 eV. rev-vdW-DF2 made the structures, from the proposals of the learned potential PET-MAD. RPBE, BEEF-vdW and r²SCAN+rVV10 are single points on those, with all lengths scaled to each one's own lattice. The face is an ideal one, in a small cell with no other defect, and energies are electronic unless they say otherwise. The slab is Ir54, 11.1 Å thick with its lowest 18 atoms held, in a cell of 0.58 nm² by 24.6 Å. Its k-mesh is 3×3 for structures and 4×4 shifted for energies, which are extrapolated from a Gaussian smearing of 0.2 eV, and have a dipole correction. The slab's runs have no spin, and each state was tested for a magnet from one start in rev-vdW-DF2. Against rev-vdW-DF2's, lengths are +0.7% in RPBE, +0.6% in BEEF-vdW, -0.4% in r²SCAN+rVV10. The guest is counted from solid Ge, and the atom that it replaces from solid Ir.", "search": "One Ir atom was replaced in each of 3 of its planes. At each site, PET-MAD relaxed 32 starts up to 1.5 Å off the site, and DFT the lowest one or two that stayed within 2.4 Å of it and left the other atoms on theirs. Any structure in which whole planes of the film had slid was set aside, even if lower, since these values are for the unfaulted film. The guest may be lower between the atoms, on top of the face, or where a neighbour has filled the site, none of which is sought here, and nor is any barrier.", "known_errors": ["Our check against measurements, mostly quoted ones, had only lone atoms in pure metals, with no halogen and only two on a lattice site. It added the interstitials' zero-point energies. For the deepest H's energy against the enthalpy of solution in the bulk, in 14 cases (H), rev-vdW-DF2 was off by a mean 0.11 eV (24% of their mean size), and by 21% in the changes between them, which met our mark. The first figure is 42% in RPBE, 52% in BEEF-vdW and 23% in r²SCAN+rVV10. For the face's state against the deepest, beside the enthalpy of segregation, in 15 cases (C, S, Si and H), rev-vdW-DF2 was off by a mean 0.29 eV (23% of their mean size), and by 56% in the changes between them, which missed our mark. The first figure is 25% in RPBE, 25% in BEEF-vdW and 30% in r²SCAN+rVV10. Those on a lattice site were off by 0.70 eV (50%) and 0.75 eV (79%), against measurements that we had marked beforehand as weak.", "In random samples, the differences between a case's states and tops moved by a mean 0.01 eV (1% of their mean size) and at most 0.10 eV, in 174 cases, with two more k-points each way in rev-vdW-DF2. Lone atoms' formation energies then moved by a mean 0.01 eV (1% of their mean size) and at most 0.14 eV, in 171 cases. The Bader charges' grid wasn't tested.", "Our DFT code, a second code with its own datasets, differed on the energies between states and tops by a mean 0.02 eV (1% of their mean size) and at most 0.14 eV, in 122 cases, and in r²SCAN+rVV10 by a mean 0.02 eV (1% of their mean size) and at most 0.15 eV, in 122 cases. It didn't repeat the formation energies.", "On lattice sites, a larger slab moved those differences in rev-vdW-DF2 by a mean 0.11 eV (13% of their mean size) and at most 0.53 eV, in 18 cases, and the formation energies by a mean 0.09 eV (5% of their mean size) and at most 0.59 eV, in 20 cases.", "Between the atoms, a larger slab moved those differences in rev-vdW-DF2 by a mean 0.08 eV (4% of their mean size) and at most 0.37 eV, in 9 cases, and the formation energies by a mean 0.05 eV (4% of their mean size) and at most 0.20 eV, in 9 cases.", "With three times the starts, on the same potential, 1 of 119 states and 1 of 15 tops were new or over 0.05 eV lower."], "sites": [{"site_under_the_outermost_atoms_Å": 0.0, "the_guest_lies": "in the site", "formation_energy_eV": {"rev-vdW-DF2": -0.84, "RPBE": -0.74, "BEEF-vdW": -0.8, "r²SCAN+rVV10": -0.88, "range": "0.14 eV, 17% of their mean size", "signs": "agree"}, "energy_over_that_at_4.4_Å_eV": {"rev-vdW-DF2": -1.47, "RPBE": -1.33, "BEEF-vdW": -1.37, "r²SCAN+rVV10": -1.42, "range": "0.14 eV, 10% of their mean size", "signs": "agree"}, "in_rev-vdW-DF2": {"move_off_the_site_Å": 0.15, "height_over_the_clean_face's_outermost_atoms_Å": 0.15, "nearest_neighbours_Å": {"Ir": [2.77, 2.77, 2.77, 2.78, 2.78, 2.78, 2.81, 2.81, 2.81]}, "bader_charge_e": 0.44, "largest_move_of_a_film_atom_Å": 0.04, "it_and_its_neighbours_Å": "Ge 0.00 0.00 0.15; Ir 1.39 -2.39 0.00; Ir 2.77 0.00 0.00; Ir 1.38 2.40 0.00; Ir -2.77 -0.01 0.00; Ir -1.39 -2.40 0.00; Ir -1.38 2.40 0.00; Ir 1.35 0.78 -2.18; Ir 0.00 -1.56 -2.18; Ir -1.36 0.78 -2.18"}}, {"site_under_the_outermost_atoms_Å": 2.2, "the_guest_lies": "in the site", "formation_energy_eV": {"rev-vdW-DF2": 0.3, "RPBE": 0.26, "BEEF-vdW": 0.23, "r²SCAN+rVV10": 0.14, "range": "0.16 eV, 69% of their mean size", "signs": "agree"}, "energy_over_that_at_4.4_Å_eV": {"rev-vdW-DF2": -0.33, "RPBE": -0.33, "BEEF-vdW": -0.34, "r²SCAN+rVV10": -0.39, "range": "0.06 eV, 17% of their mean size", "signs": "agree"}, "in_rev-vdW-DF2": {"move_off_the_site_Å": 0.03, "height_over_the_clean_face's_outermost_atoms_Å": -2.16, "nearest_neighbours_Å": {"Ir": [2.66, 2.66, 2.66, 2.72, 2.72, 2.72, 2.73, 2.73, 2.73, 2.75, 2.75, 2.75]}, "bader_charge_e": 0.78, "largest_move_of_a_film_atom_Å": 0.02, "it_and_its_neighbours_Å": "Ge 0.00 0.00 -2.16; Ir 0.00 1.56 0.00; Ir -1.35 -0.78 0.00; Ir 1.35 -0.78 0.00; Ir 2.72 0.00 -2.18; Ir 1.36 -2.36 -2.18; Ir -2.72 0.00 -2.18; Ir -1.36 2.36 -2.18; Ir -1.36 -2.36 -2.18; Ir 1.36 2.36 -2.18; Ir 1.37 0.79 -4.41; Ir 0.00 -1.58 -4.41; Ir -1.37 0.79 -4.41"}}, {"site_under_the_outermost_atoms_Å": 4.4, "the_guest_lies": "in the site", "formation_energy_eV": {"rev-vdW-DF2": 0.63, "RPBE": 0.59, "BEEF-vdW": 0.57, "r²SCAN+rVV10": 0.53, "range": "0.10 eV, 17% of their mean size", "signs": "agree"}, "in_rev-vdW-DF2": {"move_off_the_site_Å": 0.01, "height_over_the_clean_face's_outermost_atoms_Å": -4.41, "nearest_neighbours_Å": {"Ir": [2.73, 2.73, 2.73, 2.73, 2.73, 2.73, 2.74, 2.74, 2.74, 2.75, 2.75, 2.75]}, "bader_charge_e": 0.67, "largest_move_of_a_film_atom_Å": 0.03, "it_and_its_neighbours_Å": "Ge 0.00 0.00 -4.41; Ir -2.73 0.00 -4.40; Ir -1.36 2.37 -4.39; Ir 1.36 2.37 -4.40; Ir -1.37 -2.37 -4.40; Ir 2.73 0.00 -4.39; Ir 1.37 -2.37 -4.39; Ir 1.37 0.79 -6.64; Ir 0.00 -1.58 -6.64; Ir -1.37 0.79 -6.64; Ir -1.36 -0.78 -2.16; Ir 1.36 -0.78 -2.15; Ir 0.00 1.57 -2.16"}}], "run_times": ["rev-vdW-DF2 single points on a crystal at several volumes in VASP, 2 runs (1 to 2 atoms): 359 to 756 s each on 16 vCPUs (AMD EPYC).", "RPBE single points on a crystal at several volumes in VASP, 2 runs (1 to 2 atoms): 35 to 40 s each on 16 vCPUs (AMD EPYC).", "BEEF-vdW single points on a crystal at several volumes in VASP, 2 runs (1 to 2 atoms): 226 to 414 s each on 16 vCPUs (AMD EPYC, Intel Xeon).", "r²SCAN+rVV10 single points on a crystal at several volumes in VASP, 2 runs (1 to 2 atoms): 80 to 207 s each on 16 vCPUs (AMD EPYC).", "a search with the learned potential PET-MAD, 4 runs (54 atoms): 49 to 73 s each on 16 vCPUs (AMD EPYC).", "rev-vdW-DF2 relaxation of a slab in VASP, with the learned potential PET-MAD choosing the steps, 5 runs (54 atoms): 878 to 1,424 s each on 16 vCPUs (AMD EPYC).", "rev-vdW-DF2 single point on a slab in VASP, with Bader's charges by critic2, 4 runs (54 atoms): 440 to 665 s each on 16 vCPUs (AMD EPYC, Intel Xeon).", "RPBE, BEEF-vdW and r²SCAN+rVV10 single points on a slab in VASP, 4 runs (54 atoms): 1,742 to 3,335 s each on 16 vCPUs (AMD EPYC).", "rev-vdW-DF2 test for spin in VASP, 4 runs (54 atoms): 1,408 to 1,769 s each on 16 vCPUs (AMD EPYC, Intel Xeon)."]}